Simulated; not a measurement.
{"formula": "In2Te3", "space_group": "R-3m", "property": "band gap", "method": {"name": "HSE06, without phonons or spin–orbit coupling, but for the values that name the coupling", "program": "dft", "known_error": "In our tests HSE06 closed several narrow gaps, of up to 0.3 eV, and an optical one of 0.75 eV. A zero can also be false where the real crystal has a lower symmetry."}, "notes": ["The calculation keeps the crystal's symmetry, so it could miss a gap that needs orbitals or charges to order, or atoms to pair.", "The remaining notes are on the crystal's structure and ground state.", "A real form can lie above another if it is made at high pressure or temperature. DFT can also misrank two forms, as r²SCAN puts rutile above anatase, and hcp Co above bcc."], "caution": "The crystal's structure or ground state is in some doubt; see the notes after the results.", "values": {"band_gap_eV": 0.0, "band_gap_with_spin_orbit_eV": 0.0}, "measured": ["Measured on In2Te3 (F-43m): band gap 1.04 eV (298 K, indirect).", "Measured on In2Te3 (sphalerite, F-43m): band gap 1.04 eV.", "Measured on In2Te3 (sphalerite, high-temperature, F-43m): band gap 1.0 eV (298 K, approximate)."], "structure": {"cell": {"a": 4.265, "c": 29.46}, "sites": [["In", "6c", 0, 0, 0.3998], ["Te", "3a", 0, 0, 0], ["Te", "6c", 0, 0, 0.2163]], "relaxed_in": "r²SCAN+rVV10", "starting_structure": "a calculated one from the Materials Project"}, "ground_state": {"method": "r²SCAN+rVV10", "program": "dft", "energy_above_hull_meV_per_atom": 43, "band_gap_eV": 0.0, "band_gap_with_spin_orbit_eV": 0.0, "magnetic_order": "none"}, "notes_on_the_results": {"notes": ["The valence and conduction bands overlap, by at least 0.60 eV.", "When HSE06 is made self-consistent with spin–orbit coupling, any gap is still under 0.05 eV.", "The remaining notes are on the crystal's structure and ground state.", "Another structure of this formula, one from OQMD in space group Cc, lies 43 meV per atom below the crystal."]}, "run_times": {"this_property": ["HSE06 single point with band energies (5 atoms, 100 k-points, bands at 4 k-points): 46 s on 16 vCPUs (AMD EPYC).", "HSE06+SOC single point with band energies (5 atoms, 100 k-points, bands at 3 k-points): 3.9 min on 16 vCPUs (AMD EPYC).", "Together these used 74 vCPU-minutes."]}}